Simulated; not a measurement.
{"formula": "FeNi3Pt12", "space_group": "P4/mmm", "property": "magnetocrystalline anisotropy and orbital moments", "method": {"name": "r²SCAN with spin–orbit coupling, in the projected form, by second variation, summed by tetrahedra", "program": "dft", "known_error": "On 20 ferromagnetic metals in our tests, given their measured structures and orders, it had the measured easy direction for 16 and the anisotropy constant within a factor of two for 10, but another order can reverse its sign. r²SCAN has no unique form for spins that can tilt. On 60 random magnets with small cells, in the DFT code but with smearing, older PAW data and coarser k-meshes, the spin–orbit part in its multicollinear form, which we trust less, differed from the projected form's by a median of 21%, and had the other sign for 6. In the projected form, second variation came within 10% of self-consistent runs for 56 of the 58 of those that had both."}, "notes": ["With so heavy an element, second variation can be a third off a self-consistent result.", "The anisotropy is for 0 K, and includes the dipolar energy. We haven't tested the orbital moments against measurements.", "An element's sites are numbered as they come in the structure.", "The remaining notes are on the crystal's structure and ground state.", "r²SCAN puts the magnetic metals Cr, Fe and Co too low in energy beside many of their compounds, so one that has been made can seem unstable, most of all where that element is among its competing phases.", "r²SCAN can give a metal moments that are too large, or that the real one lacks, and can choose the wrong order."], "values": {"anisotropy_constant_MJ_per_m3": -1.46, "anisotropy_energy_meV_per_magnetic_atom": -0.52, "easy_plane_at_right_angles_to": "c", "direction_is_clear_of_the_k_point_error": true, "field_that_turns_it_out_of_the_plane_T": 7.4, "spin_magnetisation_T": 0.49, "orbital_moments_μB": {"spins along c": {"Fe": 0.095, "Ni1": -0.02, "Ni2": 0.024, "Pt1": 0.064, "Pt2": 0.083, "Pt3": 0.078, "Pt4": 0.067, "Pt5": 0.065}, "spins along a": {"Fe": 0.076, "Ni1": -0.018, "Ni2": 0.001, "Pt1": 0.06, "Pt2": 0.057, "Pt3": 0.064, "Pt4": 0.074, "Pt5": 0.075}}}, "structure": {"cell": {"a": 3.863, "c": 15.419}, "sites": [["Fe", "1a", 0, 0, 0], ["Ni", "1b", 0, 0, 0.5], ["Ni", "2g", 0, 0, 0.2521], ["Pt", "1c", 0.5, 0.5, 0], ["Pt", "1d", 0.5, 0.5, 0.5], ["Pt", "2h", 0.5, 0.5, 0.2506], ["Pt", "4i", 0, 0.5, 0.1251], ["Pt", "4i", 0, 0.5, 0.3759]], "relaxed_in": "r²SCAN", "starting_structure": "a calculated one from the Alexandria database"}, "ground_state": {"method": "r²SCAN", "program": "dft", "energy_above_hull_meV_per_atom": 21, "magnetic_order": "ferromagnetic"}, "notes_on_the_results": {"notes": ["Spin–orbit coupling is added to the collinear state by second variation. In r²SCAN the spin moments within atomic spheres are Fe 3.54, Ni1 1.10, Ni2 0.97, Pt1 0.36, Pt2 0.22, Pt3 0.30, Pt4 0.34, Pt5 0.26 μB. The magnetic atoms are taken to be those of Fe, Ni1 and Ni2.", "The spins lie in the plane at right angles to c. Along c they cost 0.52 meV per magnetic atom more, so K = −1.46 MJ/m³, to within about 0.14 from the k-points and how they are summed.", "In meV per magnetic atom, the energy along a less that along c is made of −0.42 from spin–orbit coupling in second variation with smearing, −0.10 from removing the smearing and −0.01 from the dipolar fields between the atoms (without a sample's shape). Half the change in each element's spin–orbit energy is Fe +0.05, Ni +0.14, Pt −0.67. That splits what two elements cause together equally between them, and would add up to the first part if second order were exact.", "Orbital moments are means over a site's atoms, projected on orthogonalised (Löwdin) atomic orbitals, in second variation, and positive where parallel to the atom's spin.", "As a magnet it has no easy axis, and so no magnetic hardness.", "The dipolar part is summed over the spin density of the run without spin–orbit coupling. It leaves out each atom's field on itself, taking an atom to be all the points that lie nearest to it.", "In its projected form, r²SCAN sees the spin density only along the direction that is being tested, so a tilt of the spins away from that direction has no exchange field.", "By the DFT code's own check, the state without spin–orbit coupling may be unstable. No lower one was sought, and it could have another anisotropy.", "The finest k-mesh has 5,400 points. The directions' energies are summed on it by tetrahedra, which have no smearing but converge more slowly with the k-mesh. The density, the spin and orbital moments and the elements' shares have a Gaussian smearing of 0.1 eV. The PAW data and the cutoff, of 627 eV, are the defaults of the DFT code."]}, "run_times": {"this_property": ["r²SCAN single point (16 atoms, 200 k-points, spin-polarised): 37 s on 8 vCPUs (Intel Xeon).", "NumPy and SciPy, dipolar sum over the spin density: 6 s on 8 vCPUs (Intel Xeon).", "r²SCAN single point with force-theorem magnetic anisotropy, continued from the converged state, 2 runs (16 atoms, 200 k-points, spin-polarised): 5.2 min (1,600-point k-mesh for the non-self-consistent bands) and 11 min (5,400-point k-mesh for the non-self-consistent bands) on 8 vCPUs (Intel Xeon).", "Together these used 2.3 vCPU-hours."]}}